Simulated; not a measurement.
{"formula": "Rb3Ac(AsO4)2", "space_group": "P-3m1", "property": "orbital make-up of the electronic states", "method": {"name": "r²SCAN, with Löwdin's projections of the states", "program": "our DFT code", "known_error": "In our tests on 61 crystals, our DFT code and VASP agreed within 0.05 eV on a centre and 1 point on a share nine times in ten, but another choice of orbitals often changes a share by 10 to 60% of itself, and typically moves a centre by 0.1 eV, or by 0.3 for an early metal's d and 0.7 for a metal's p."}, "notes": ["Our DFT code projects the states on free atoms' orbitals, made orthogonal by Löwdin's method, and our own script averages over energy, so counts and shares are approximate.", "A shell's centre is the mean energy of the middle 80% of its filled states, over all its element's atoms, and its marks are the means around their 10% and 90% points. Its count includes its share of the bonds, so a formally empty shell has one too.", "What a shell has below the lowest energy that is counted, as in the 2s bands of N, O and F, is left out, so its count can be short.", "Energies are from the valence-band top, and states are counted down to −12 eV, or −17 for Rb 4p and As 4s. A shell may have gaps between its marks, so its centre is a mean and needn't be a level. Weight in a distant band can pull a mark far out, and the centre too.", "The shares of the highest filled and the lowest empty state are means over any states that are degenerate with them. Those within 0.3 eV can differ, since a flatter band nearby can outweigh that state.", "The d shell of Ac is wide enough to take in part of the neighbours' states, so its weight in the filled states can be too high.", "The f shell of Ac is empty in the free atom, so its count is mixed in from other states, and its weight in the filled states depends much on the projection.", "These states are calculated without spin–orbit coupling, which would split Rb 4p.", "The remaining notes are on the crystal's structure and ground state.", "The gap in r²SCAN is typically 20 to 30% too narrow, by our tests."], "caution": "Some of these results are doubtful; see the notes after them.", "structure": {"cell": {"a": 6.164, "c": 8.087}, "sites": [["Rb", "1a", 0, 0, 0], ["Rb", "2d", "1/3", "2/3", 0.292], ["Ac", "1b", 0, 0, 0.5], ["As", "2d", "1/3", "2/3", 0.7614], ["O", "2d", "1/3", "2/3", 0.9654], ["O", "6i", 0.1851, 0.8149, 0.6816]], "relaxed_in": "r²SCAN", "starting_structure": "a calculated one from the Alexandria database"}, "values": {"filled_shells": {"Rb 4p": {"electrons_per_atom": 5.9, "centre_eV": -9.04, "lower_mark_eV": -9.2, "upper_mark_eV": -8.9}, "Ac 6d": {"electrons_per_atom": 1.2, "centre_eV": -3.02, "lower_mark_eV": -7.7, "upper_mark_eV": -1.2}, "Ac 5f": {"electrons_per_atom": 0.5, "centre_eV": -2.16, "lower_mark_eV": -6.3, "upper_mark_eV": -0.7}, "As 4s": {"electrons_per_atom": 0.5, "centre_eV": -7.49, "lower_mark_eV": -9.6, "upper_mark_eV": -6.9}, "As 4p": {"electrons_per_atom": 1.2, "centre_eV": -4.02, "lower_mark_eV": -4.8, "upper_mark_eV": -2.8}, "O 2p": {"electrons_per_atom": 4.9, "centre_eV": -1.77, "lower_mark_eV": -4.7, "upper_mark_eV": -0.3}}, "shares_within_0.3_eV_of_the_valence_band_top_percent": {"O 2p": 96, "As 4p": 1, "the rest": 2}, "shares_within_0.3_eV_of_the_conduction_band_bottom_percent": {"O 2p": 10, "As 4s": 7, "the rest": 83}, "shares_of_the_highest_filled_state_percent": {"O 2p": 97, "the rest": 2}, "shares_of_the_lowest_empty_state_percent": {"O 2p": 8, "As 4s": 6, "the rest": 86}}, "ground_state": {"method": "r²SCAN", "program": "our DFT code", "energy_above_hull_meV_per_atom": 16, "magnetic_order": "none"}, "notes_on_the_results": {"notes": ["The highest energy at which Rb 4p holds most of the states is −8.90 eV, and the next band begins 1.00 eV above that.", "The rest of the states lies in shells that aren't named, such as most elements' outer s, or in no orbital, as between the atoms. At the conduction-band bottom it is so large that the named shells are a poor description. Most metals' empty p shells aren't projected on, so their neighbours' counts and shares take in part of that weight."]}, "run_times": {"this_property": ["Our DFT code, r²SCAN single point with density of states (14 atoms, 75 k-points, 847-point k-mesh for the density of states): 10 s on 16 vCPUs (AMD EPYC)."]}}